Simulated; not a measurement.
{"formula": "MoO3", "space_group": "Pnma", "property": "the optical frequencies, with the atoms that move in each", "method": {"name": "lattice dynamics at Γ, starting from the crystal as relaxed in BLYP", "program": "our DFT code", "run_in": "BLYP", "as_run": ["Our DFT code calculated the vibrations at Γ by perturbation theory in BLYP, for the relaxed crystal."], "in_general": "The harmonic frequencies at the zone centre of the primitive cell are calculated in the ground state's own method and magnetic order, for a metal or an insulator. They leave out the longitudinal shift, anharmonicity and the rest of the zone, so they can't show that a crystal is stable. Against 15 or more crystals' measurements, r²SCAN's and HSE06's highest frequency was typically 2 or 3% off, more if soft. Our DFT code gives the force constants, or VASP the forces on displaced atoms, from which our own scripts take them. The scripts impose the crystal's symmetry and the acoustic sum rule, and find the modes."}, "notes": ["Our DFT code calculated the vibrations at Γ by perturbation theory in BLYP, for the relaxed crystal."], "caution": "Some of these results are doubtful; see the notes after them.", "structure": {"cell": {"a": 22.55, "b": 3.693, "c": 3.972}, "sites": [["Mo", "4c", 0.0698, 0.25, 0.0701], ["O", "4c", 0.0599, 0.25, 0.5118], ["O", "4c", 0.1443, 0.25, 0.0309], ["O", "4c", 0.4556, 0.25, 0.4959]], "relaxed_in": "BLYP", "starting_structure": "a measured one from the Crystallography Open Database"}, "values": {"lowest_optical_vibration_at_Γ_in_cm⁻¹": 1, "highest_vibration_at_Γ_without_the_longitudinal_shift_in_cm⁻¹": 1003}, "notes_on_the_results": {"notes": ["Optical vibrations at Γ in cm⁻¹, each with the element that has the largest share of its kinetic energy: 1 (67% Mo), 1 (67% Mo), 3 (67% Mo), 60 (69% Mo), 60 (69% Mo), 83 (69% Mo), 83 (69% Mo), 88 (72% Mo), 88 (72% Mo), 177 (100% O), 177 (100% O), 194 (96% O), 194 (96% O), 210 (97% O), 210 (97% O), 215 (99% O), 215 (99% O), 262 (70% O), 262 (70% O), 271 (78% O), 271 (78% O), 320 (86% O), 322 (87% O), 323 (82% O), 323 (82% O), 333 (97% O), 333 (97% O), 347 (91% O), 347 (90% O), 416 (81% O), 430 (82% O), 436 (86% O), 436 (86% O), 505 (97% O), 505 (97% O), 580 (×2, 98% O), 736 (91% O), 738 (91% O), 738 (91% O), 739 (91% O), 985 (86% O), 1002 (85% O), 1002 (85% O), 1003 (85% O). In a polar crystal these are the transverse frequencies.", "The lowest frequency is too near zero to tell whether the crystal would distort, since for such a vibration a real one under 20 cm⁻¹ can't be told from an imaginary one.", "Each element's frequency in cm⁻¹, if one of its atoms moved in every primitive cell, all in step, with the other atoms held, as a root mean square over sites and directions: Mo 308 and O 485. That leaves out the forces between an atom and its own copies, the nearest 3.7 Å away, so an atom that moved alone could be far faster. The root mean square of all the frequencies at Γ, with the three acoustic ones as zero, is 447 cm⁻¹."], "on_the_method": {"caveats": ["The lowest frequency is too near zero to tell whether the crystal would distort, since for such a vibration a real one under 20 cm⁻¹ can't be told from an imaginary one.", "Its layers, chains or molecules are all but unbound in this functional, so its volume probably depends on where the relaxation stopped."]}}, "run_times": {"this_calculation": ["Our DFT code, BLYP DFPT Γ-point phonons with their ground state (16 atoms, 48 k-points): 46 s on 16 vCPUs (AMD EPYC)."]}}